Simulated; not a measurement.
{"formula": "MnNbVSe4", "space_group": "Cm", "property": "band gap", "method": {"name": "HSE06, without phonons or spin–orbit coupling", "program": "dft", "known_error": "In our tests on 44 magnetic insulators of 3d metals, HSE06 missed the measured gap, mostly an edge of absorption, by 0.7 eV on average, and was usually too wide."}, "notes": ["Whether the gap is direct is judged in the zone of the magnetic cell, which is twice as large as the crystal's primitive cell and folds its bands.", "HSE06 can open a false gap in a magnetic chalcogenide, pnictide or intermetallic compound of V, Cr, Fe, Co or Ni that is really a metal, or make a real gap far too wide: in one of our tests three times the measured one.", "The remaining notes are on the crystal's structure and ground state.", "r²SCAN can give a metal moments that are too large, or that the real one lacks, and can choose the wrong order."], "caution": "The crystal's structure or ground state is in some doubt; see the notes after the results.", "values": {"band_gap_eV": 0.54, "gap_type": "indirect", "least_direct_gap_eV": 0.66}, "structure": {"cell": {"a": 13.797, "b": 3.603, "c": 6.369, "beta": 115.56}, "sites": [["Mn", "2a", 0, 0, 0], ["Nb", "2a", 0.2528, 0, 0.2898], ["V", "2a", 0.7463, 0, 0.698], ["Se", "2a", 0.115, 0, 0.4513], ["Se", "2a", 0.3617, 0, 0.0097], ["Se", "2a", 0.6379, 0, 0.9614], ["Se", "2a", 0.8871, 0, 0.5385]], "relaxed_in": "r²SCAN", "starting_structure": "a calculated one from the Open Quantum Materials Database"}, "ground_state": {"method": "r²SCAN", "program": "dft", "energy_above_hull_meV_per_atom": 73, "band_gap_eV": 0.0, "magnetic_order": "antiferromagnetic"}, "notes_on_the_results": {"notes": ["The structure was relaxed as a metal's, since r²SCAN leaves it no gap.", "The remaining notes are on the crystal's structure and ground state.", "In its magnetic order, a distortion strains the crystal by up to 0.3% and shifts atoms by up to 0.02 Å, which is averaged out in the structure that is given.", "The ground state's bands, in r²SCAN, touch or overlap only slightly, and that functional can close a real gap."]}, "run_times": {"this_property": ["HSE06 single point with band energies, 2 runs (14 atoms, 4×4×4 k-mesh, spin-polarised): 2.1 min (bands at 3 k-points) and 2.6 min (bands at 7 k-points) on 32 vCPUs (AMD EPYC).", "PBEsol+U single point, 2 runs (14 atoms, 8 k-points, spin-polarised): 13 to 16 s each on 4 vCPUs (AMD EPYC).", "PBEsol+U search for the lowest filling of the orbitals (14 atoms, 8 k-points, spin-polarised, light settings): 90 s on 4 vCPUs (AMD EPYC).", "HSE06 single point with band energies (14 atoms, 4×4×4 k-mesh, bands at 3 k-points, spin-polarised): 11 min on 32 vCPUs (AMD EPYC).", "Together these used 8.5 vCPU-hours."]}}